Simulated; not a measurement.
{"material": "Pd(001) on HfO₂(111) (baddeleyite structure)", "family": "metal films on oxides and halides", "design": {"metal": "Pd(001)", "substrate": "HfO2(111)"}, "interface": "Pd(001) on HfO₂(111) (baddeleyite structure)", "metal_structure": "fcc", "model": "A clean film on a clean face, at 0 K. It is strained to a common cell with at least six of its atoms to a layer, and never to a smaller one or a multiple of that, even where the two lattices match, so it usually meets the face at many different sites. The work of adhesion is the work to part them, or twice the metal's surface energy if that is less. The contact angle follows from it by the Young–Dupré equation.", "method": "r²SCAN+rVV10 with PAW at 450 eV, in the DFT code. The learned potential PET-MAD searched for the face's reconstruction and the film's placing, and DFT relaxed the lowest that it found, with the ceramic's lower half held and the film's outer layers rigid. There is no dipole correction. Each material's crystal and surface energy, and an insulator's band edges, were calculated once beforehand, and aren't among this design's timed runs.", "check_against_measurements": {"summary": "The work of adhesion was compared with published wetting, mostly read at second hand (Harding 1970, Ogino 1973, Li 1992, Gladkikh 2015, and others). Nearly all is of liquid drops, whose works were divided by 0.78, the median ratio of the liquids' measured tensions to the calculated surface energies. On 46 pairs, changes were 0.73 J/m² off, against 0.84 for predicting none, but changes of substrate alone were no better than predicting none, and Fe, Co and Ni on silica came out about 1 J/m² too low. So the least change is supported only for a change of metal. A single contact angle, fitted to all pairs, does better, at 0.60. Pairs that reacted in the laboratory were left out, though some are allowed here, such as Ti on MgO. The angle was not scored, and the height and the barrier are unchecked. Three pairs that were found later, on Y₂O₃ and BaTiO₃, were missed by 0.4 to 0.6 J/m², and leave those figures nearly as they are. Only 16 of the listed crystals were compared, so the rest are unchecked, as are films of Sb, Bi and compounds.", "properties": {"work of adhesion": {"bar": "missed, with an error in a change of 0.73 J/m² where at most 0.45 was allowed, and 73% of signs right where 80% were needed", "least_change_taken_as_resolved": "0.8 J/m²"}}, "failed": {"a work of adhesion's change between two substrates": "an error in a change of 0.68 J/m², against a bar of 0.45 and 0.60 for predicting no change"}}, "known_limit": "The work to part is the strained film's, while the metal's surface energy is the unstrained one. The contact angle, the cap on the work of adhesion and any interface energy therefore mix the two, and may be biased where the strain changes the film's area by over 5%, as it does in this cell. The size of that bias wasn't calculated.", "work_of_adhesion_J_per_m2": 1.33, "work_to_part_J_per_m2": 1.33, "work_to_part_before_sides_relax_J_per_m2": 1.55, "work_to_part_by_PET_MAD_J_per_m2": 0.82, "contact_angle_degrees": 112, "metal_surface_energy_J_per_m2": 2.1, "ceramic_surface_energy_mean_of_both_faces_J_per_m2": 1.7, "first_layer_above_highest_ceramic_atom_angstrom": 1.58, "first_layer_to_nearest_ceramic_atom": {"Pd–O": {"least_angstrom": 2.07, "mean_angstrom": 2.41}, "Pd–Hf": {"least_angstrom": 2.76, "mean_angstrom": 3.08}}, "area_angstrom2": 97.4, "film_principal_strains": [0.0592, 0.0119], "angle_as_laid_between_film_shortest_in_plane_bond_and_face_shortest_repeat_degrees": 11.4, "k_mesh": [3, 2, 1], "electron_barrier_with_HSE06_edges_eV": 2.4, "ceramic_HSE06_gap_on_its_mesh_eV": 5.71, "barrier_range_over_the_middle_atoms_eV": 0.96, "barrier_definition": "The bulk's HSE06 conduction edge, lined up on the electrostatic potential at the slab's middle atoms, less the slab's r²SCAN+rVV10 Fermi level. The range is the span of those atoms' line-ups. That span is between single sites of a thin, relaxed slab, and isn't the mean's error. In 101 test designs the innermost atoms alone moved the mean by at most about 0.25 eV.", "bulk_HSE06_and_r2SCAN_edges_seconds_on_16_CPUs": 60, "structure_relaxed_by_PET_MAD": {"cell_angstrom": [[4.165, 6.702, 0.0], [-10.368, 6.702, 0.0], [0.0, 0.0, 26.177]], "elements": ["O", "O", "O", "O", "O", "O", "O", "O", "Hf", "Hf", "Hf", "Hf", "Hf", "Hf", "Hf", "Hf", "O", "O", "O", "O", "O", "O", "O", "O", "O", "O", "O", "O", "O", "O", "O", "O", "Hf", "Hf", "Hf", "Hf", "Hf", "Hf", "Hf", "Hf", "O", "O", "O", "O", "O", "O", "O", "O", "O", "O", "O", "O", "O", "O", "O", "O", "Hf", "Hf", "Hf", "Hf", "Hf", "Hf", "Hf", "Hf", "O", "O", "O", "O", "O", "O", "O", "O", "Pd", "Pd", "Pd", "Pd", "Pd", "Pd", "Pd", "Pd", "Pd", "Pd", "Pd", "Pd", "Pd", "Pd", "Pd", "Pd", "Pd", "Pd", "Pd", "Pd", "Pd", "Pd", "Pd", "Pd", "Pd", "Pd", "Pd", "Pd", "Pd", "Pd", "Pd", "Pd", "Pd", "Pd", "Pd", "Pd", "Pd", "Pd", "Pd", "Pd", "Pd", "Pd", "Pd", "Pd", "Pd", "Pd", "Pd", "Pd"], "positions_angstrom": [[-7.062, 10.242, 5.5], [-3.96, 3.54, 5.5], [-1.061, 2.864, 5.762], [-4.162, 9.566, 5.762], [1.013, 5.406, 5.832], [-6.254, 5.406, 5.832], [-2.454, 6.222, 6.024], [-5.556, 12.924, 6.024], [2.962, 5.24, 6.432], [-4.305, 5.24, 6.432], [-0.739, 4.831, 6.506], [-3.841, 11.533, 6.506], [-6.043, 9.004, 6.684], [-2.942, 2.302, 6.684], [0.366, 1.568, 6.77], [-2.735, 8.27, 6.77], [-4.638, 7.376, 7.08], [2.629, 7.376, 7.08], [-7.951, 8.268, 7.152], [-0.684, 8.268, 7.152], [-5.757, 10.79, 7.614], [-2.656, 4.088, 7.614], [0.294, 3.426, 7.744], [-2.807, 10.128, 7.744], [-0.493, 5.786, 8.302], [-7.76, 5.786, 8.302], [2.439, 5.121, 8.471], [-4.828, 5.121, 8.471], [0.431, 0.906, 8.705], [-2.67, 7.608, 8.705], [-6.028, 8.54, 8.887], [1.239, 8.54, 8.887], [-7.93, 7.572, 9.251], [-0.664, 7.572, 9.251], [-4.538, 7.081, 9.336], [2.729, 7.081, 9.336], [0.58, 4.411, 9.484], [-6.686, 4.411, 9.484], [-6.373, 10.628, 9.618], [-3.261, 3.91, 9.614], [-8.24, 9.655, 9.97], [-0.969, 9.656, 9.954], [-1.268, 3.893, 10.173], [-4.378, 10.577, 10.167], [0.893, 6.361, 10.345], [-6.392, 6.346, 10.356], [-6.555, 12.416, 10.548], [-3.444, 5.707, 10.524], [-4.278, 8.04, 11.127], [-1.117, 1.372, 11.117], [-8.511, 7.439, 11.278], [-1.245, 7.433, 11.258], [-6.354, 9.94, 11.719], [-3.246, 3.21, 11.706], [0.707, 4.141, 11.768], [-2.417, 10.792, 11.753], [-1.21, 3.191, 12.147], [-4.325, 9.868, 12.12], [-8.236, 9.3, 12.162], [-0.956, 9.283, 12.162], [-3.148, 6.624, 12.315], [4.117, 6.702, 12.333], [0.34, 6.207, 12.38], [-6.926, 6.184, 12.384], [-1.519, 5.273, 12.736], [-4.615, 11.962, 12.742], [2.315, 6.134, 12.999], [-4.961, 6.015, 12.943], [0.294, 1.964, 13.075], [-2.831, 8.582, 13.019], [-7.212, 7.932, 13.38], [0.0, 7.923, 13.412], [-5.351, 5.254, 14.886], [-3.195, 8.659, 15.048], [-5.901, 8.23, 15.022], [-8.776, 7.423, 15.059], [-3.974, 11.348, 14.83], [-6.691, 10.835, 15.027], [-9.427, 10.28, 14.979], [-12.205, 9.764, 15.017], [-7.408, 13.593, 14.986], [-10.18, 13.033, 15.181], [-2.562, 5.831, 15.018], [-0.399, 9.303, 15.027], [-3.6, 4.182, 16.898], [-1.515, 7.541, 16.912], [-4.28, 6.948, 16.864], [-7.032, 6.381, 16.845], [-2.176, 10.396, 16.829], [-4.913, 9.76, 16.9], [-7.72, 9.171, 16.901], [-10.507, 8.575, 16.85], [-5.637, 12.517, 16.894], [-8.415, 11.925, 16.893], [-11.191, 11.377, 16.922], [-9.088, 14.788, 16.908], [-5.311, 5.275, 18.731], [-3.228, 8.626, 18.731], [-5.997, 8.068, 18.731], [-8.767, 7.509, 18.731], [-3.915, 11.418, 18.731], [-6.684, 10.86, 18.731], [-9.453, 10.302, 18.731], [-12.222, 9.743, 18.731], [-7.37, 13.652, 18.731], [-10.14, 13.094, 18.731], [-2.541, 5.834, 18.731], [-0.459, 9.184, 18.731], [-3.583, 4.158, 20.677], [-1.5, 7.509, 20.677], [-4.269, 6.95, 20.677], [-7.039, 6.392, 20.677], [-2.187, 10.302, 20.677], [-4.956, 9.743, 20.677], [-7.725, 9.184, 20.677], [-10.495, 8.626, 20.677], [-5.642, 12.536, 20.677], [-8.412, 11.977, 20.677], [-11.181, 11.418, 20.677], [-9.098, 14.769, 20.677]]}, "structure_relaxed_by_DFT": {"cell_angstrom": [[4.165, 6.702, 0.0], [-10.368, 6.702, 0.0], [0.0, 0.0, 26.177]], "elements": ["O", "O", "O", "O", "O", "O", "O", "O", "Hf", "Hf", "Hf", "Hf", "Hf", "Hf", "Hf", "Hf", "O", "O", "O", "O", "O", "O", "O", "O", "O", "O", "O", "O", "O", "O", "O", "O", "Hf", "Hf", "Hf", "Hf", "Hf", "Hf", "Hf", "Hf", "O", "O", "O", "O", "O", "O", "O", "O", "O", "O", "O", "O", "O", "O", "O", "O", "Hf", "Hf", "Hf", "Hf", "Hf", "Hf", "Hf", "Hf", "O", "O", "O", "O", "O", "O", "O", "O", "Pd", "Pd", "Pd", "Pd", "Pd", "Pd", "Pd", "Pd", "Pd", "Pd", "Pd", "Pd", "Pd", "Pd", "Pd", "Pd", "Pd", "Pd", "Pd", "Pd", "Pd", "Pd", "Pd", "Pd", "Pd", "Pd", "Pd", "Pd", "Pd", "Pd", "Pd", "Pd", "Pd", "Pd", "Pd", "Pd", "Pd", "Pd", "Pd", "Pd", "Pd", "Pd", "Pd", "Pd", "Pd", "Pd", "Pd", "Pd"], "positions_angstrom": [[-7.062, 10.242, 5.5], [-3.96, 3.54, 5.5], [-1.061, 2.864, 5.762], [-4.162, 9.566, 5.762], [1.013, 5.406, 5.832], [-6.254, 5.406, 5.832], [-2.454, 6.222, 6.024], [-5.556, 12.924, 6.024], [2.962, 5.24, 6.432], [-4.305, 5.24, 6.432], [-0.739, 4.831, 6.506], [-3.841, 11.533, 6.506], [-6.043, 9.004, 6.684], [-2.942, 2.302, 6.684], [0.366, 1.568, 6.77], [-2.735, 8.27, 6.77], [-4.638, 7.376, 7.08], [2.629, 7.376, 7.08], [-7.951, 8.268, 7.152], [-0.684, 8.268, 7.152], [-5.757, 10.79, 7.614], [-2.656, 4.088, 7.614], [0.294, 3.426, 7.744], [-2.807, 10.128, 7.744], [-0.493, 5.786, 8.302], [-7.76, 5.786, 8.302], [2.439, 5.121, 8.471], [-4.828, 5.121, 8.471], [0.431, 0.906, 8.705], [-2.67, 7.608, 8.705], [-6.028, 8.54, 8.887], [1.239, 8.54, 8.887], [-7.93, 7.572, 9.251], [-0.664, 7.572, 9.251], [-4.538, 7.081, 9.336], [2.729, 7.081, 9.336], [0.58, 4.411, 9.484], [-6.686, 4.411, 9.484], [-6.367, 10.629, 9.622], [-3.256, 3.91, 9.619], [-8.243, 9.659, 9.963], [-0.976, 9.654, 9.94], [-1.272, 3.918, 10.162], [-4.379, 10.59, 10.149], [0.897, 6.368, 10.332], [-6.395, 6.353, 10.346], [-6.567, 12.409, 10.545], [-3.466, 5.698, 10.524], [-4.252, 8.057, 11.096], [-1.073, 1.398, 11.087], [-8.518, 7.44, 11.255], [-1.246, 7.42, 11.231], [-6.34, 9.904, 11.689], [-3.237, 3.173, 11.674], [0.704, 4.145, 11.742], [-2.417, 10.792, 11.726], [-1.211, 3.196, 12.157], [-4.318, 9.868, 12.114], [-8.226, 9.315, 12.152], [-0.961, 9.277, 12.132], [-3.154, 6.629, 12.312], [4.14, 6.712, 12.322], [0.326, 6.202, 12.359], [-6.945, 6.175, 12.361], [-1.548, 5.274, 12.698], [-4.638, 11.947, 12.688], [2.307, 6.183, 12.925], [-4.983, 6.046, 12.897], [0.316, 1.982, 13.061], [-2.815, 8.586, 12.988], [-7.247, 7.911, 13.337], [-0.024, 7.913, 13.365], [-5.35, 5.214, 14.832], [-3.292, 8.661, 15.0], [-5.962, 8.215, 14.975], [-8.84, 7.389, 15.0], [-4.001, 11.35, 14.804], [-6.751, 10.805, 14.938], [-9.504, 10.265, 14.863], [-12.254, 9.731, 14.948], [-7.416, 13.568, 14.922], [-10.187, 12.991, 15.115], [-2.545, 5.762, 14.93], [-0.415, 9.273, 14.977], [-3.641, 4.166, 16.837], [-1.556, 7.507, 16.814], [-4.306, 6.919, 16.779], [-7.055, 6.346, 16.765], [-2.202, 10.352, 16.769], [-4.943, 9.718, 16.848], [-7.769, 9.152, 16.812], [-10.537, 8.553, 16.786], [-5.686, 12.49, 16.824], [-8.446, 11.883, 16.81], [-11.203, 11.344, 16.851], [-9.107, 14.75, 16.83], [-5.339, 5.246, 18.627], [-3.256, 8.597, 18.627], [-6.026, 8.038, 18.627], [-8.795, 7.48, 18.627], [-3.943, 11.389, 18.627], [-6.712, 10.831, 18.627], [-9.481, 10.272, 18.627], [-12.251, 9.714, 18.627], [-7.399, 13.623, 18.627], [-10.168, 13.065, 18.627], [-2.57, 5.804, 18.627], [-0.487, 9.155, 18.627], [-3.611, 4.129, 20.573], [-1.528, 7.48, 20.573], [-4.298, 6.921, 20.573], [-7.067, 6.363, 20.573], [-2.215, 10.272, 20.573], [-4.984, 9.714, 20.573], [-7.753, 9.155, 20.573], [-10.523, 8.597, 20.573], [-5.671, 12.506, 20.573], [-8.44, 11.948, 20.573], [-11.209, 11.389, 20.573], [-9.127, 14.74, 20.573]]}, "run_times": ["search of a film's placings with PET-MAD (120 atoms): 124 s on 16 vCPUs (AMD EPYC).", "r²SCAN+rVV10 relaxation of a slab, 5 runs (48 to 120 atoms): 28 to 267 s each on 16 vCPUs (AMD EPYC).", "r²SCAN+rVV10 levels of a slab (120 atoms): 119 s on 16 vCPUs (Intel Xeon)."]}